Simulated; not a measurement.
{"formula": "Fe3Ni", "space_group": "Pm-3m", "property": "magnetic moments under pressure", "method": {"name": "r²SCAN, from cells of slightly less and more volume with the shape and atoms relaxed, at 0 K", "program": "dft", "known_error": "In our tests of r²SCAN on three strongly magnetic metals, the net moment's fall with pressure was within 12% of the measured one in two of them, but three times too small in YFe₂, and in 29 crystals whose d ln m/d ln V was 1 or more, another meta-GGA found no magnetic order in half, and typically differed by a factor of two in the rest."}, "notes": ["The remaining notes are on the crystal's structure and ground state.", "r²SCAN puts the magnetic metals Cr, Fe and Co too low in energy beside many of their compounds, so one that has been made can seem unstable, most of all where that element is among its competing phases.", "r²SCAN can give a metal moments that are too large, or that the real one lacks, and can choose the wrong order."], "caution": "Some of these results are doubtful; see the notes after them.", "values": {"log_moment_slope_with_log_volume": 0.52, "hydrostatic_bulk_modulus_GPa": 176}, "structure": {"cell": {"a": 3.599}, "sites": [["Fe", "3c", 0, 0.5, 0.5], ["Ni", "1a", 0, 0, 0]], "relaxed_in": "r²SCAN", "starting_structure": "a calculated one from the Materials Project"}, "ground_state": {"method": "r²SCAN", "program": "dft", "energy_above_hull_meV_per_atom": 85, "magnetic_order": "ferromagnetic"}, "notes_on_the_results": {"notes": ["With 2% less and more volume (steps of 0.02 in ln V), and the shape and atoms relaxed, in the same magnetic order, the pressure changes by +3.59 and −3.43 GPa, which is a bulk modulus of 176 GPa.", "The integral of the spin density's size, which is 2.56 μB per atom, changes by −1.14% when squeezed and by +0.93% when stretched, so d ln m/d ln V is 0.52. The net moment changes by −0.094 and +0.069 μB per formula unit.", "Its elastic constants didn't settle whether the structure is mechanically stable, and these results are for it with its symmetry kept.", "The remaining notes are on the crystal's structure and ground state.", "Another structure of this formula, one built by analogy with a form of Fe₃Co, in space group P4/mmm, lies 60 meV per atom below the crystal."]}, "run_times": {"this_property": ["r²SCAN relaxation in a fixed cell, 3 runs (4 atoms, 4,394 k-points, spin-polarised, 1 step): 10 to 31 s each on 16 vCPUs, summing to 65 s."]}}